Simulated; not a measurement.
{"formula": "Pd4Cu3Zn", "space_group": "I4/mmm", "property": "Bader charges", "method": {"name": "r²SCAN, with Bader's analysis of the density", "program": "our DFT code", "known_error": "In our tests on over 100 crystals, our DFT code's and VASP's mean charges of an element differed by 0.01 e in the median, and by about 0.3 e at most, in perchlorates, where our DFT code's match a calculation with all the electrons."}, "notes": ["A Bader charge is not an oxidation state: in a salt it's usually smaller, and in an alloy it also counts how the atoms share the space.", "Our own script averages the atoms' charges, and gives any maximum of the density on a bond between two like atoms of a non-metal or metalloid to those atoms.", "Electrons between the atoms, as in an electride, count as an atom's unless the density has a maximum there."], "values": {"mean_charges_e": {"Pd": -0.31, "Cu": 0.24, "Zn": 0.53}, "mean_basin_volumes_Å3": {"Pd": 15.8, "Cu": 11.0, "Zn": 10.7}}, "structure": {"cell": {"a": 4.228, "c": 11.958}, "sites": [["Pd", "8g", 0, 0.5, 0.1251], ["Cu", "2a", 0, 0, 0], ["Cu", "4e", 0, 0, 0.2486], ["Zn", "2b", 0, 0, 0.5]], "relaxed_in": "r²SCAN", "starting_structure": "a calculated one from the Alexandria database"}, "ground_state": {"method": "r²SCAN", "program": "our DFT code", "energy_above_hull_meV_per_atom": 0, "magnetic_order": "none"}, "run_times": {"this_property": ["Our DFT code, r²SCAN single point with Bader charges (8 atoms, 864 k-points): 26 s on 4 vCPUs (AMD EPYC)."]}}